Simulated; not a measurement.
{"formula": "Cr3O4", "space_group": "I4_1/amd", "property": "magnetocrystalline anisotropy and orbital moments", "method": {"name": "r²SCAN with spin–orbit coupling, in the projected form, by second variation, without the spins' canting", "program": "dft", "known_error": "Our tests hardly cover such a crystal, and so don't give its error. r²SCAN has no unique form for spins that can tilt. On 60 random magnets with small cells, in the DFT code but with older PAW data and coarser k-meshes, the spin–orbit part in its multicollinear form, which we trust less, differed from the projected form's by a median of 21%, and had the other sign for 6."}, "notes": ["These values belong to the calculated collinear order, which may well not be the real one, and another order would have others.", "The anisotropy is for 0 K, and includes the dipolar energy. We haven't tested the orbital moments against measurements.", "The remaining notes are on the crystal's structure and ground state.", "In our tests on oxides, the gap in r²SCAN with a U missed measured ones by 0.5 eV on average, and was about as often too wide as too narrow.", "r²SCAN+U can choose the wrong magnetic order, or give one to a crystal that really has none."], "caution": "Some of these results are doubtful; see the notes after them.", "structure": {"origin_choice": 2, "cell": {"a": 6.201, "c": 7.571}, "sites": [["Cr", "4a", 0, 0.75, 0.125], ["Cr", "8d", 0, 0, 0.5], ["O", "16h", 0, 0.0443, 0.2391]], "relaxed_in": "r²SCAN+U (U = 1 eV on Cr)", "starting_structure": "a calculated one from the Open Quantum Materials Database"}, "values": {"anisotropy_constant_MJ_per_m3": 0.9, "anisotropy_energy_meV_per_magnetic_atom": 0.14, "easy_axis": "c", "direction_is_clear_of_the_known_error": null, "orbital_moments_μB": {"spins along c": {"Cr1": -0.036, "Cr2": -0.022}, "spins along a": {"Cr1": -0.014, "Cr2": -0.021}}}, "ground_state": {"method": "r²SCAN+U", "program": "dft", "energy_above_hull_meV_per_atom": 81, "magnetic_order": "antiferromagnetic", "kind_of_order_is_decided_in_this_method": false}, "notes_on_the_results": {"notes": ["In the calculated order, spins are opposed in all of the Cr2–Cr2 pairs at 2.90 Å and in none at 3.10 Å. An element's sites are numbered as they come in the structure. The real crystal's pattern can be another.", "These values may be far off, even in sign, since it is an insulator whose Cr has 4 of one spin's d orbitals, and none of the other's, over 80% full.", "Spin–orbit coupling is added to the collinear state by second variation. In r²SCAN the spin moments within atomic spheres are Cr1 ±2.99, Cr2 ±2.40 μB. This calculation leaves out the U, so its moments and gap differ from the ground state's. Without spin–orbit coupling, and on a rough k-mesh, the gap is about 1.0 eV.", "The easy axis comes out as c. Spins at right angles to it, along a, cost 0.136 meV per magnetic atom more, so K = 0.90 MJ/m³. In our tests on insulators semilocal functionals have missed by as much as this K, so which direction is easiest is in some doubt.", "In meV per magnetic atom, the energy along a less that along c is made of +0.153 from spin–orbit coupling in second variation and −0.017 from the dipolar fields between the atoms (without a sample's shape). Half the change in each element's spin–orbit energy is Cr +0.153, O +0.000. That splits what two elements cause together equally between them, and would add up to the first part if second order were exact.", "Orbital moments are means over a site's atoms, projected on orthogonalised (Löwdin) atomic orbitals, in second variation, and positive where parallel to the atom's spin.", "The dipolar part is summed over the spin density of the run without spin–orbit coupling. It leaves out each atom's field on itself, taking an atom to be all the points that lie nearest to it. With touching spheres as the atoms, it would be −0.011 meV per magnetic atom, in place of −0.017.", "In its projected form, r²SCAN sees the spin density only along the direction that is being tested, so a tilt of the spins away from that direction has no exchange field. Symmetry lets the spins cant when they lie along some of these directions. The projected form leaves out the energy of that canting, which can exceed the whole anisotropy, and reverse its sign. Second variation in the multicollinear form, which includes canting but can also give an ion a false anisotropy, above all one of spin ½, would make the whole energy along a less that along c +0.110 meV per magnetic atom, in place of +0.136.", "The finest k-mesh has 1,000 points, with a smearing of 0.05 eV. The directions are compared by their free energies at that smearing. The PAW data and the cutoff, of 594 eV, are the defaults of the DFT code.", "The remaining notes are on the crystal's structure and ground state.", "The lowest calculated mixture of competing phases rests on the fitted energy of Cr, with which that metal's compounds are usually off by 0.1 eV for each of its atoms, and seldom by over 0.3. Alloys and other metal-rich compounds of Cr are left out in r²SCAN+U, and one of them might lower the mixture.", "The magnetic order is undecided, since the states that were compared may fill their orbitals differently.", "In its magnetic order, a distortion shifts atoms by up to 0.03 Å, which is averaged out in the structure that is given."]}, "run_times": {"this_property": ["r²SCAN single point, 2 runs (14 atoms, spin-polarised): 56 s (75 k-points) and 69 s (5×5×5 k-mesh) on 4 vCPUs (Intel Xeon).", "NumPy and SciPy, dipolar sum over the spin density: 21 s on 4 vCPUs (Intel Xeon).", "r²SCAN single point with force-theorem magnetic anisotropy, continued from the converged state, 2 runs (14 atoms, 5×5×5 k-mesh, 10×10×10 k-mesh for the non-self-consistent bands, spin-polarised): 10 to 13 min each on 4 vCPUs (Intel Xeon).", "Together these used 1.7 vCPU-hours."]}}